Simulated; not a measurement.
{"material": "amorphous SiO₂/largely crystalline HfO₂ with an oxide layer of 50% C and 50% Sr", "family": "dipole layers between amorphous silica and largely crystalline hafnia", "design": {"dopant": "C", "codopant": "Sr", "share": 50}, "added_cations_1e14_per_cm2": {"C": 3.63, "Sr": 3.63}, "method": "Learned potentials made this structure. NEP89 quenched the two films, and PET-MAD relaxed them, and then, with every mass set to 25 u, melted the middle of the stack at 5000 K, held it at 3200 K for 4.5 ps, cooled it to 1400 K in 9 ps and then to 100 K, and relaxed it. r²SCAN at 500 eV (PAW, Γ point, dipole correction) then relaxed it for up to 12 steps, towards 0.12 eV/Å. Atoms tagged 0 stayed where the potentials put them, and those tagged 2 moved as one body. The undoped stacks' and crystalline oxides' values were calculated beforehand in the DFT code, with the same PAW files. A threshold shift is the vacuum step of a blank, which is the same stack with a layer of HfO₂, less this stack's. In trials with C alone, no chain of bonds joined the silica to the hafnia in 12 of 16 cells. The shift of such a cell is that of two separate faces with the oxide between them, and not of a bonded gate stack. About half of the carbon was free CO₂.", "check_against_measurements": "This method missed its check: for six elements, differences between mean shifts were 0.32 V off, where 0.25 was allowed and predicting no change gives 0.44. That supports a large change's direction, and not its size. The other quantities are unchecked. No measured shift was compared for C. Measured with Sr alone, in other stacks: the most negative of five caps of unknown dose (Kirsch et al., Applied Physics Letters, 2008), whose shifts were 0.25 to 0.6 V in size (Sivasubramani et al., VLSI Symposium 2007).", "limits": "There is no silicon channel, gate metal or fixed charge, and the layer was put at the interface by hand. The potentials have no explicit long-range electrostatics. PET-MAD's energies favour large dipoles more than r²SCAN's do, so it probably exaggerates differences between layers. The slab's free faces can set its gap. The melt's height is fixed by an assumed volume for each oxide, which the added thickness mostly repeats.", "note": "This is one small glass. Its step scatters from glass to glass by 0.6 to 1.2 V, depending on the layer, so only the mean of many is a prediction. A state's shares are as the DFT code divides it among the atoms, and another division would give other shares.", "zero_of_the_shifts": "The blank only adds HfO₂ to HfO₂, which should shift nothing, yet its vacuum step lies 0.26 ± 0.05 V from that of the stack with no layer, for an unknown cause. So the zero of these shifts is unsure by about that much, and those from the blank were mostly more negative than the measured ones.", "threshold_shift_of_all_cells_V": {"mean": -0.908, "standard_error": 0.102, "cells": 125, "mean_from_the_stack_with_no_layer": -0.639}, "r2SCAN": {"vacuum_step_hafnia_less_silica_eV": -0.809, "slab_gap_eV": 4.228, "highest_filled_state_shares": {"O": 0.94, "Si": 0.0, "Hf": 0.05, "Sr": 0.0, "C": 0.0}, "lowest_empty_state_shares": {"O": 0.4, "Si": 0.0, "Hf": 0.6, "Sr": 0.0, "C": 0.0}, "threshold_shift_V": -0.735, "largest_force_left_eV_per_angstrom": 0.12, "dopants": {"C": {"effective_coordination_number": 2.77, "oxygen_bond_angstrom": 1.272, "share_of_its_oxygens_on_Si": 0.33, "share_of_its_oxygens_on_Hf": 0.33}, "Sr": {"effective_coordination_number": 4.97, "oxygen_bond_angstrom": 2.49, "share_of_its_oxygens_on_Si": 0.29, "share_of_its_oxygens_on_Hf": 0.52}}, "Si_O_Si_bridges": 45, "oxygens_on_one_Si": 6, "O_O_bonds": 0}, "structure_from_the_learned_potentials": {"cell_angstrom": [10.5, 10.5, 30.0], "elements": "O Si Si Si O O O Si O O O O O O O Si O O Si Si O O Si O O Si O O Si O Si O Si O Si O O O Si O O O O O Si Si O O O Si O O O O Si O O Si O O O O O Si O Si O Si Si Si O O O O O Hf O Hf O O Hf Hf Hf Hf Hf O O O Hf O O O O Hf O Hf O O O O O O O O O O O O O Hf O Hf Hf O Hf Hf O O O O Hf Hf O O O Hf O O Hf O Hf Hf Hf O O O Hf O O O O Hf O O Sr O O O O O C O O Sr Sr Sr O C O C O C O O", "tags": "11101010011010101100010010001110100001111110111101101010100001010011101011112111111121212122222122121222122212212221111121112221112222112212212111111111111111111111", "positions_angstrom": [[9.825, 9.633, 13.308], [5.765, 9.97, 9.998], [3.16, 8.628, 10.504], [6.634, 8.382, 7.588], [6.18, 1.53, 13.376], [3.826, 2.789, 8.903], [3.959, 0.291, 13.518], [9.465, 2.589, 8.356], [0.504, 2.255, 7.892], [8.287, 7.981, 12.112], [1.75, 8.169, 9.727], [0.215, 10.23, 7.849], [4.194, 9.635, 9.636], [9.564, 5.928, 6.168], [4.425, 1.582, 11.29], [0.152, 10.073, 6.214], [1.202, 4.946, 13.471], [7.326, 3.074, 10.996], [8.408, 1.641, 5.919], [4.251, 2.934, 7.363], [5.741, 6.997, 7.59], [10.136, 9.23, 15.959], [5.97, 5.375, 7.511], [7.142, 5.053, 6.447], [7.407, 5.729, 11.093], [5.689, 0.572, 6.181], [8.088, 7.968, 7.044], [10.138, 7.206, 8.479], [1.36, 2.265, 11.335], [3.952, 7.348, 10.911], [6.607, 4.447, 10.511], [8.391, 1.663, 7.554], [4.051, 2.918, 10.495], [6.766, 9.087, 9.03], [2.854, 0.858, 6.226], [1.548, 0.157, 5.554], [4.211, 0.313, 5.511], [1.301, 1.224, 10.076], [0.172, 7.828, 9.884], [9.17, 5.352, 12.872], [5.019, 4.176, 10.948], [8.326, 0.363, 11.593], [2.576, 3.35, 11.084], [4.683, 4.481, 7.064], [9.062, 9.43, 11.879], [0.055, 10.089, 14.662], [5.749, 9.892, 11.648], [9.197, 2.013, 9.829], [3.076, 2.492, 6.302], [7.815, 1.556, 10.577], [10.142, 6.616, 10.891], [6.43, 4.784, 8.946], [9.988, 9.16, 10.561], [9.149, 4.119, 7.959], [8.731, 6.448, 11.726], [2.651, 0.53, 7.837], [2.513, 9.472, 11.785], [9.586, 7.378, 6.945], [9.504, 0.503, 5.52], [8.792, 3.213, 5.52], [6.974, 1.133, 5.33], [6.537, 0.934, 9.775], [6.045, 9.573, 6.675], [5.21, 0.707, 12.476], [5.433, 1.809, 7.217], [8.686, 4.574, 6.465], [0.138, 3.267, 11.778], [2.444, 10.461, 13.03], [10.291, 4.216, 13.061], [1.196, 0.878, 8.471], [4.998, 5.68, 13.974], [10.424, 8.464, 6.048], [8.86, 5.053, 17.486], [6.64, 2.677, 19.288], [1.88, 5.117, 20.258], [8.267, 6.426, 18.833], [10.2, 1.257, 22.855], [3.327, 6.764, 20.178], [1.271, 2.704, 21.09], [8.442, 7.703, 21.012], [4.884, 4.821, 17.654], [10.358, 4.459, 20.652], [9.739, 1.345, 19.79], [4.995, 1.428, 18.978], [6.7, 5.036, 24.243], [1.587, 7.874, 21.039], [4.951, 8.988, 24.608], [4.05, 4.553, 15.673], [4.951, 7.62, 23.137], [3.136, 1.249, 19.838], [3.196, 3.786, 22.657], [6.7, 6.504, 22.849], [10.203, 3.786, 22.66], [10.199, 5.035, 24.246], [3.198, 1.257, 22.852], [7.907, 3.328, 17.83], [4.947, 3.739, 24.608], [1.452, 8.985, 24.609], [2.085, 6.945, 13.939], [10.199, 6.505, 22.853], [0.807, 10.383, 20.34], [1.452, 3.738, 24.62], [1.449, 0.928, 24.67], [8.45, 0.931, 24.669], [4.948, 2.62, 21.082], [8.446, 6.183, 24.667], [6.707, 3.784, 22.66], [4.951, 0.929, 24.662], [4.976, 7.717, 21.047], [4.95, 2.37, 23.136], [6.707, 9.033, 22.654], [3.088, 3.401, 20.483], [1.449, 7.62, 23.134], [1.449, 6.182, 24.667], [8.45, 7.622, 23.135], [10.21, 8.572, 20.343], [9.003, 7.76, 17.159], [6.54, 5.195, 18.727], [10.22, 6.574, 19.488], [8.728, 2.437, 21.054], [10.2, 10.282, 24.24], [2.76, 9.949, 20.621], [8.635, 10.094, 20.182], [0.777, 2.818, 15.868], [3.202, 6.506, 22.853], [6.702, 10.285, 24.239], [10.202, 9.034, 22.653], [8.326, 5.001, 20.454], [6.391, 4.167, 20.62], [8.826, 1.582, 18.031], [1.449, 2.373, 23.144], [8.452, 2.374, 23.142], [3.199, 10.281, 24.239], [8.455, 3.74, 24.618], [10.327, 3.37, 19.063], [3.199, 8.699, 19.237], [3.199, 5.034, 24.244], [6.704, 1.256, 22.849], [4.956, 0.536, 17.267], [4.952, 6.182, 24.67], [8.453, 8.988, 24.61], [6.814, 9.017, 20.498], [3.199, 9.033, 22.652], [5.399, 10.324, 20.078], [3.356, 5.657, 12.241], [0.594, 6.056, 15.362], [3.848, 3.308, 18.495], [6.308, 3.42, 16.71], [1.647, 10.002, 14.385], [4.555, 5.063, 20.526], [9.84, 8.68, 17.157], [3.602, 6.273, 18.251], [10.441, 9.123, 18.177], [4.873, 8.564, 17.47], [0.862, 5.03, 17.504], [4.939, 2.022, 15.333], [10.083, 1.143, 14.969], [10.458, 2.401, 15.071], [6.856, 7.961, 18.82], [1.289, 6.102, 14.345], [9.763, 3.193, 14.251], [4.799, 5.545, 15.179], [1.673, 1.357, 12.636], [5.313, 6.316, 16.101]]}, "structure_after_r2SCAN": {"cell_angstrom": [10.5, 10.5, 30.0], "elements": "O Si Si Si O O O Si O O O O O O O Si O O Si Si O O Si O O Si O O Si O Si O Si O Si O O O Si O O O O O Si Si O O O Si O O O O Si O O Si O O O O O Si O Si O Si Si Si O O O O O Hf O Hf O O Hf Hf Hf Hf Hf O O O Hf O O O O Hf O Hf O O O O O O O O O O O O O Hf O Hf Hf O Hf Hf O O O O Hf Hf O O O Hf O O Hf O Hf Hf Hf O O O Hf O O O O Hf O O Sr O O O O O C O O Sr Sr Sr O C O C O C O O", "tags": "11101010011010101100010010001110100001111110111101101010100001010011101011112111111121212122222122121222122212212221111121112221112222112212212111111111111111111111", "positions_angstrom": [[9.9, 9.621, 13.237], [5.758, 9.953, 9.978], [3.189, 8.57, 10.466], [6.634, 8.382, 7.588], [6.29, 1.483, 13.204], [3.826, 2.789, 8.903], [4.032, 0.254, 13.487], [9.465, 2.589, 8.356], [0.504, 2.255, 7.892], [8.331, 7.948, 12.103], [1.77, 8.142, 9.701], [0.215, 10.23, 7.849], [4.198, 9.598, 9.596], [9.564, 5.928, 6.168], [4.413, 1.528, 11.246], [0.152, 10.073, 6.214], [1.294, 4.986, 13.372], [7.363, 3.058, 10.966], [8.408, 1.641, 5.919], [4.251, 2.934, 7.363], [5.741, 6.997, 7.59], [10.133, 9.202, 15.855], [5.97, 5.375, 7.511], [7.142, 5.053, 6.447], [7.45, 5.702, 11.081], [5.689, 0.572, 6.181], [8.088, 7.968, 7.044], [10.138, 7.206, 8.479], [1.4, 2.232, 11.347], [3.974, 7.274, 10.836], [6.638, 4.427, 10.504], [8.391, 1.663, 7.554], [4.064, 2.894, 10.491], [6.766, 9.087, 9.03], [2.854, 0.858, 6.226], [1.548, 0.157, 5.554], [4.211, 0.313, 5.511], [1.315, 1.21, 10.073], [0.199, 7.793, 9.879], [9.217, 5.315, 12.868], [5.06, 4.122, 10.948], [8.342, 0.312, 11.55], [2.605, 3.328, 11.102], [4.683, 4.481, 7.064], [9.094, 9.395, 11.847], [0.126, 10.058, 14.596], [5.741, 9.819, 11.611], [9.209, 1.985, 9.819], [3.076, 2.492, 6.302], [7.826, 1.529, 10.574], [10.174, 6.582, 10.884], [6.43, 4.784, 8.946], [10.015, 9.129, 10.529], [9.149, 4.119, 7.959], [8.769, 6.412, 11.73], [2.651, 0.53, 7.837], [2.582, 9.4, 11.774], [9.586, 7.378, 6.945], [9.504, 0.503, 5.52], [8.792, 3.213, 5.52], [6.974, 1.133, 5.33], [6.532, 0.922, 9.78], [6.045, 9.573, 6.675], [5.237, 0.662, 12.406], [5.433, 1.809, 7.217], [8.686, 4.574, 6.465], [0.176, 3.213, 11.818], [2.515, 10.408, 13.006], [10.365, 4.214, 13.072], [1.196, 0.878, 8.471], [5.45, 5.763, 13.753], [10.424, 8.464, 6.048], [8.937, 4.975, 17.359], [6.783, 2.565, 19.164], [1.95, 4.925, 19.997], [8.319, 6.333, 18.682], [10.298, 1.075, 22.643], [3.427, 6.59, 19.954], [1.327, 2.502, 20.839], [8.507, 7.542, 20.786], [5.089, 4.679, 17.402], [10.42, 4.286, 20.458], [9.975, 1.158, 19.658], [5.143, 1.307, 18.836], [6.798, 4.854, 24.031], [1.712, 7.663, 20.831], [5.049, 8.806, 24.396], [4.463, 4.472, 15.312], [5.05, 7.438, 22.925], [3.238, 1.114, 19.582], [3.294, 3.604, 22.445], [6.798, 6.322, 22.637], [10.301, 3.604, 22.448], [10.298, 4.853, 24.034], [3.296, 1.075, 22.64], [8.19, 3.158, 17.824], [5.045, 3.557, 24.396], [1.551, 8.803, 24.397], [2.392, 6.773, 14.146], [10.297, 6.323, 22.641], [1.001, 10.184, 20.186], [1.55, 3.556, 24.408], [1.547, 0.746, 24.458], [8.548, 0.749, 24.457], [5.034, 2.466, 20.873], [8.544, 6.001, 24.455], [6.805, 3.602, 22.448], [5.049, 0.747, 24.45], [5.056, 7.565, 20.837], [5.048, 2.188, 22.924], [6.805, 8.851, 22.442], [3.168, 3.233, 20.254], [1.547, 7.438, 22.922], [1.547, 5.999, 24.455], [8.549, 7.44, 22.923], [10.353, 8.407, 20.183], [9.066, 7.685, 17.043], [6.545, 5.198, 18.645], [10.302, 6.426, 19.33], [8.912, 2.282, 20.842], [10.298, 10.1, 24.028], [2.998, 9.788, 20.4], [8.795, 9.956, 20.046], [1.073, 2.674, 15.728], [3.3, 6.324, 22.641], [6.8, 10.103, 24.027], [10.3, 8.852, 22.441], [8.404, 4.808, 20.224], [6.433, 4.065, 20.448], [9.022, 1.364, 17.9], [1.547, 2.19, 22.932], [8.55, 2.192, 22.93], [3.297, 10.099, 24.027], [8.553, 3.558, 24.406], [10.372, 3.26, 18.815], [3.314, 8.525, 18.997], [3.297, 4.852, 24.032], [6.802, 1.074, 22.637], [5.181, 0.388, 17.141], [5.05, 6.0, 24.458], [8.551, 8.806, 24.398], [6.935, 8.926, 20.305], [3.297, 8.851, 22.44], [5.412, 10.198, 20.014], [3.544, 5.626, 12.297], [0.591, 6.024, 15.26], [4.067, 3.172, 18.294], [6.586, 3.311, 16.644], [1.716, 9.908, 14.339], [4.581, 4.906, 20.412], [9.914, 8.592, 17.035], [3.717, 6.061, 18.024], [10.586, 8.982, 18.032], [4.974, 8.417, 17.226], [0.958, 5.043, 17.425], [5.26, 1.918, 15.267], [10.188, 1.13, 14.852], [10.653, 2.35, 15.006], [6.935, 7.918, 18.627], [1.428, 6.03, 14.352], [9.91, 3.24, 14.325], [5.201, 5.525, 14.935], [1.74, 1.295, 12.617], [5.623, 6.242, 15.94]]}, "run_times": ["melt and quench of 2 cells with the learned potential PET-MAD, 64 runs (164 atoms): 3,120 to 6,365 s each on 4 vCPUs (AMD EPYC, Intel Xeon).", "r²SCAN relaxation, 126 runs (164 atoms): 110 to 1,113 s each on 16 vCPUs (AMD EPYC, Intel Xeon).", "HSE06 single point, 4 runs (164 atoms): 417 to 576 s each on 16 vCPUs (AMD EPYC)."]}